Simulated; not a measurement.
{"material": "amorphous SiO₂/largely crystalline HfO₂ with an oxide layer of 50% Ca and 50% Pr", "family": "dipole layers between amorphous silica and largely crystalline hafnia", "design": {"dopant": "Pr", "codopant": "Ca", "share": 50}, "added_cations_1e14_per_cm2": {"Ca": 3.63, "Pr": 3.63}, "method": "Learned potentials made this structure. NEP89 quenched the two films, and PET-MAD relaxed them, and then, with every mass set to 25 u, melted the middle of the stack at 5000 K, held it at 3200 K for 4.5 ps, cooled it to 1400 K in 9 ps and then to 100 K, and relaxed it. r²SCAN in our DFT code at 500 eV (PAW, Γ point, dipole correction) then relaxed it for up to 12 steps, towards 0.12 eV/Å. Atoms tagged 0 stayed where the potentials put them, and those tagged 2 moved as one body. The undoped stacks' and crystalline oxides' values were calculated beforehand in our DFT code, with the same PAW files. A threshold shift is the vacuum step of a blank, which is the same stack with a layer of HfO₂, less this stack's. The learned potential is poor for open 4f shells, so it melted La in place of Pr, and only the DFT relaxation tells the two apart. There Pr is trivalent, with its 4f electrons held in the core, so their levels are left out of the gap.", "check_against_measurements": "This method missed its check: for six elements, differences between mean shifts were 0.32 V off, where 0.25 was allowed and predicting no change gives 0.44. That supports a large change's direction, and not its size. The other quantities are unchecked. No measured shift was compared for Ca. No measured shift was compared for Pr.", "limits": "There is no silicon channel, gate metal or fixed charge, and the layer was put at the interface by hand. The potentials have no explicit long-range electrostatics. PET-MAD's energies favour large dipoles more than r²SCAN's do, so it probably exaggerates differences between layers. The slab's free faces can set its gap. The melt's height is fixed by an assumed volume for each oxide, which the added thickness mostly repeats.", "note": "This is one small glass. Its step scatters from glass to glass by 0.6 to 1.2 V, depending on the layer, so only the mean of many is a prediction. A state's shares are as our DFT code divides it among the atoms, and another division would give other shares.", "caution": "Some of these results are doubtful; see the notes after them.", "zero_of_the_shifts": "The blank only adds HfO₂ to HfO₂, which should shift nothing, yet its vacuum step lies 0.26 ± 0.05 V from that of the stack with no layer, for an unknown cause. So the zero of these shifts is unsure by about that much, and those from the blank were mostly more negative than the measured ones.", "threshold_shift_of_all_cells_V": {"mean": -0.807, "standard_error": 0.086, "cells": 125, "mean_from_the_stack_with_no_layer": -0.549}, "r2SCAN": {"vacuum_step_hafnia_less_silica_eV": 0.027, "slab_gap_eV": 3.806, "highest_filled_state_shares": {"O": 0.95, "Si": 0.0, "Hf": 0.04, "Pr": 0.01, "Ca": 0.0}, "lowest_empty_state_shares": {"O": 0.67, "Si": 0.32, "Hf": 0.0, "Pr": 0.0, "Ca": 0.01}, "threshold_shift_V": -1.003, "largest_force_left_eV_per_angstrom": 0.13, "dopants": {"Ca": {"effective_coordination_number": 4.97, "oxygen_bond_angstrom": 2.328, "share_of_its_oxygens_on_Si": 0.65, "share_of_its_oxygens_on_Hf": 0.47}, "Pr": {"effective_coordination_number": 6.12, "oxygen_bond_angstrom": 2.441, "share_of_its_oxygens_on_Si": 0.48, "share_of_its_oxygens_on_Hf": 0.57}}, "Si_O_Si_bridges": 42, "oxygens_on_one_Si": 12, "O_O_bonds": 0}, "structure_from_the_learned_potentials": {"cell_angstrom": [10.5, 10.5, 29.0], "elements": "O O O O O O Si O Si Si Si O O O O O Si Si Si O O O O O O Si Si Si O O O Si O O O O Si O O O O Si O O O O Si Si O O Si Si O O Si O O O O O Si Si Si Si O O O Si O O O Si O O Hf O O Hf O Hf O O O Hf O Hf O O O O Hf O Hf Hf Hf Hf O O O O O O Hf O O O Hf O Hf O O O O Hf O O Hf Hf O O O Hf O O Hf O Hf O O O Hf Hf O O O Hf Hf O O O O Hf O O O Pr O O Ca O Pr Ca O O O O Ca Ca O Pr Pr O", "tags": "101110011011010001010010011000100001011110010000100011110011111001010101211122122221221112212111211211222111121122221212211221122111221221112221111111111111111111", "positions_angstrom": [[8.122, 2.633, 9.817], [5.072, 6.774, 6.471], [5.387, 6.424, 10.133], [7.599, 4.447, 11.466], [0.312, 8.003, 11.782], [7.881, 7.636, 6.134], [1.552, 8.604, 6.477], [5.233, 8.924, 10.557], [4.974, 5.073, 9.32], [4.148, 9.952, 6.309], [7.811, 9.677, 11.215], [2.988, 7.525, 11.543], [2.979, 3.093, 6.379], [2.705, 1.082, 14.41], [3.766, 5.393, 8.201], [9.77, 1.144, 8.566], [4.413, 2.364, 6.61], [5.259, 9.086, 12.234], [8.202, 1.289, 8.97], [4.201, 4.005, 10.233], [1.189, 4.68, 7.96], [5.832, 3.13, 6.302], [1.349, 10.283, 12.593], [2.469, 7.542, 7.341], [9.342, 5.638, 5.413], [1.539, 6.952, 11.399], [2.687, 10.199, 13.615], [9.357, 4.074, 5.86], [6.7, 7.83, 8.326], [0.802, 9.751, 7.34], [1.116, 6.428, 9.913], [0.252, 5.694, 8.821], [4.373, 0.968, 5.762], [9.897, 6.681, 7.821], [2.63, 5.498, 5.878], [6.537, 4.558, 8.99], [3.447, 0.871, 8.763], [7.21, 2.648, 13.732], [0.682, 9.928, 9.988], [5.659, 2.549, 11.732], [7.643, 8.087, 10.716], [7.42, 2.819, 6.582], [1.883, 1.278, 8.58], [8.472, 4.578, 15.903], [0.444, 3.66, 5.772], [4.423, 2.023, 8.198], [1.805, 4.212, 6.504], [0.62, 0.262, 8.58], [9.246, 6.475, 14.309], [3.784, 10.035, 7.902], [9.432, 7.019, 6.281], [6.34, 7.835, 6.748], [4.097, 10.098, 12.776], [9.401, 5.005, 9.692], [6.21, 7.812, 9.895], [1.311, 5.788, 12.496], [8.34, 2.939, 5.174], [7.462, 1.465, 7.515], [5.363, 7.696, 13.019], [3.772, 1.188, 10.344], [4.13, 2.611, 11.116], [7.92, 4.218, 9.838], [9.677, 4.987, 14.898], [3.541, 6.37, 6.926], [8.438, 3.956, 7.258], [7.648, 0.06, 9.839], [2.795, 9.296, 5.604], [6.653, 3.583, 12.574], [5.598, 9.187, 6.184], [9.278, 10.028, 11.826], [0.24, 7.899, 5.737], [0.32, 9.614, 11.533], [7.796, 3.068, 21.808], [1.275, 8.106, 19.747], [2.605, 6.642, 19.682], [0.567, 5.172, 15.803], [7.796, 10.07, 21.809], [3.958, 1.315, 22.305], [1.751, 5.07, 18.502], [1.292, 6.564, 23.4], [7.84, 1.317, 23.765], [10.324, 6.566, 22.006], [10.323, 3.066, 22.008], [7.35, 3.061, 19.776], [2.587, 4.814, 23.776], [1.292, 3.064, 23.401], [3.721, 6.681, 17.97], [5.683, 1.504, 16.308], [8.8, 1.31, 20.198], [7.839, 4.816, 23.763], [6.547, 3.063, 23.395], [3.746, 8.29, 20.211], [9.21, 4.815, 22.293], [2.453, 3.202, 19.539], [5.231, 5.155, 18.462], [7.587, 9.942, 19.728], [0.146, 1.314, 23.821], [0.881, 10.447, 18.824], [2.9, 3.885, 14.812], [5.4, 1.313, 23.826], [5.626, 3.191, 18.652], [6.795, 6.163, 17.804], [1.293, 10.063, 23.401], [0.146, 4.815, 23.822], [2.546, 6.568, 21.819], [3.245, 2.933, 17.725], [2.793, 4.91, 16.457], [8.956, 4.753, 20.127], [4.789, 1.412, 18.032], [10.322, 10.064, 22.01], [9.898, 4.001, 13.649], [3.43, 1.334, 19.981], [5.07, 10.064, 22.013], [6.546, 6.563, 23.394], [2.587, 1.318, 23.778], [5.399, 8.313, 23.826], [7.772, 6.668, 19.623], [9.21, 1.315, 22.293], [5.268, 8.095, 15.954], [2.545, 3.069, 21.818], [7.797, 6.568, 21.808], [10.346, 8.55, 18.399], [6.494, 5.024, 20.041], [2.587, 8.316, 23.775], [3.959, 8.314, 22.304], [9.079, 8.378, 20.215], [3.453, 8.315, 16.493], [5.4, 4.814, 23.826], [7.839, 8.316, 23.763], [6.276, 0.918, 19.336], [2.608, 9.911, 19.65], [9.946, 1.328, 18.305], [0.145, 8.313, 23.823], [5.071, 3.064, 22.013], [8.855, 10.009, 18.095], [6.547, 10.063, 23.395], [9.21, 8.314, 22.293], [4.873, 4.818, 16.433], [0.616, 2.74, 19.196], [6.58, 8.277, 19.575], [5.071, 6.563, 22.012], [3.958, 4.814, 22.305], [2.545, 10.07, 21.819], [3.71, 4.858, 20.132], [6.695, 9.946, 12.348], [3.768, 5.948, 13.11], [8.366, 2.808, 18.126], [3.132, 2.908, 12.314], [7.997, 2.325, 15.818], [2.936, 6.569, 15.36], [9.945, 4.617, 17.967], [1.303, 2.767, 13.724], [9.288, 6.863, 18.161], [3.666, 10.01, 17.874], [2.548, 8.983, 14.659], [10.123, 1.855, 16.454], [0.814, 7.424, 14.899], [9.496, 5.723, 12.17], [5.742, 4.693, 13.356], [6.604, 6.368, 15.503], [4.648, 2.369, 14.448], [1.213, 8.18, 16.975]]}, "structure_after_r2SCAN": {"cell_angstrom": [10.5, 10.5, 29.0], "elements": "O O O O O O Si O Si Si Si O O O O O Si Si Si O O O O O O Si Si Si O O O Si O O O O Si O O O O Si O O O O Si Si O O Si Si O O Si O O O O O Si Si Si Si O O O Si O O O Si O O Hf O O Hf O Hf O O O Hf O Hf O O O O Hf O Hf Hf Hf Hf O O O O O O Hf O O O Hf O Hf O O O O Hf O O Hf Hf O O O Hf O O Hf O Hf O O O Hf Hf O O O Hf Hf O O O O Hf O O O Pr O O Ca O Pr Ca O O O O Ca Ca O Pr Pr O", "tags": "101110011011010001010010011000100001011110010000100011110011111001010101211122122221221112212111211211222111121122221212211221122111221221112221111111111111111111", "positions_angstrom": [[8.17, 2.635, 9.793], [5.072, 6.774, 6.471], [5.485, 6.356, 10.111], [7.629, 4.451, 11.397], [0.504, 8.152, 11.885], [7.881, 7.636, 6.134], [1.552, 8.604, 6.477], [5.272, 8.86, 10.533], [4.988, 5.045, 9.298], [4.148, 9.952, 6.309], [7.832, 9.648, 11.213], [3.098, 7.33, 11.336], [2.979, 3.093, 6.379], [2.895, 1.033, 14.414], [3.766, 5.393, 8.201], [9.77, 1.144, 8.566], [4.413, 2.364, 6.61], [5.277, 8.933, 12.219], [8.202, 1.289, 8.97], [4.169, 4.005, 10.196], [1.189, 4.68, 7.96], [5.832, 3.13, 6.302], [1.375, 10.502, 12.571], [2.469, 7.542, 7.341], [9.342, 5.638, 5.413], [1.576, 7.01, 11.376], [2.754, 10.217, 13.542], [9.357, 4.074, 5.86], [6.7, 7.83, 8.326], [0.802, 9.751, 7.34], [0.983, 6.502, 9.942], [0.252, 5.694, 8.821], [4.373, 0.968, 5.762], [9.897, 6.681, 7.821], [2.63, 5.498, 5.878], [6.525, 4.484, 8.92], [3.447, 0.871, 8.763], [7.224, 2.545, 13.581], [0.697, 9.939, 9.982], [5.828, 2.533, 11.433], [7.714, 8.066, 10.669], [7.42, 2.819, 6.582], [1.883, 1.278, 8.58], [8.465, 4.425, 15.729], [0.444, 3.66, 5.772], [4.423, 2.023, 8.198], [1.805, 4.212, 6.504], [0.62, 0.262, 8.58], [9.134, 6.36, 14.104], [3.784, 10.035, 7.902], [9.432, 7.019, 6.281], [6.34, 7.835, 6.748], [4.082, 9.944, 12.647], [9.406, 4.968, 9.624], [6.265, 7.766, 9.899], [1.289, 5.873, 12.482], [8.34, 2.939, 5.174], [7.462, 1.465, 7.515], [5.388, 7.508, 12.942], [3.764, 1.19, 10.34], [4.237, 2.594, 11.086], [7.917, 4.204, 9.78], [9.632, 4.913, 14.733], [3.541, 6.37, 6.926], [8.438, 3.956, 7.258], [7.651, 0.065, 9.852], [2.795, 9.296, 5.604], [6.692, 3.503, 12.447], [5.598, 9.187, 6.184], [9.296, 10.047, 11.816], [0.24, 7.899, 5.737], [0.368, 9.732, 11.554], [7.83, 2.894, 21.497], [1.308, 7.94, 19.474], [2.642, 6.488, 19.395], [0.507, 5.199, 15.631], [7.829, 9.895, 21.498], [3.991, 1.141, 21.994], [1.753, 4.918, 18.229], [1.326, 6.39, 23.089], [7.873, 1.143, 23.454], [10.358, 6.392, 21.696], [10.357, 2.891, 21.698], [7.425, 2.907, 19.468], [2.62, 4.64, 23.466], [1.326, 2.89, 23.09], [3.707, 6.514, 17.627], [5.77, 1.277, 16.105], [8.907, 1.124, 19.871], [7.873, 4.642, 23.452], [6.58, 2.889, 23.084], [3.786, 8.114, 19.886], [9.243, 4.641, 21.982], [2.513, 3.021, 19.25], [5.257, 4.943, 18.11], [7.657, 9.791, 19.421], [0.18, 1.14, 23.51], [0.927, 10.262, 18.501], [2.645, 3.799, 14.737], [5.433, 1.139, 23.515], [5.787, 3.026, 18.246], [6.761, 6.033, 17.481], [1.326, 9.889, 23.09], [0.179, 4.641, 23.512], [2.579, 6.394, 21.508], [3.37, 2.732, 17.488], [2.674, 4.996, 16.233], [8.963, 4.562, 19.821], [4.865, 1.217, 17.808], [10.356, 9.89, 21.699], [9.95, 3.899, 13.526], [3.47, 1.159, 19.715], [5.104, 9.89, 21.702], [6.58, 6.389, 23.083], [2.62, 1.143, 23.467], [5.433, 8.139, 23.515], [7.749, 6.522, 19.3], [9.243, 1.14, 21.982], [5.301, 8.056, 15.741], [2.578, 2.895, 21.507], [7.83, 6.394, 21.497], [10.374, 8.362, 18.119], [6.502, 4.866, 19.711], [2.621, 8.142, 23.464], [3.992, 8.14, 21.993], [9.112, 8.23, 19.904], [3.496, 8.241, 16.237], [5.433, 4.64, 23.515], [7.872, 8.142, 23.452], [6.336, 0.793, 19.143], [2.632, 9.736, 19.376], [10.027, 1.144, 17.984], [0.179, 8.139, 23.512], [5.104, 2.89, 21.702], [8.906, 9.851, 17.75], [6.58, 9.889, 23.084], [9.244, 8.14, 21.982], [4.832, 4.662, 16.05], [0.684, 2.568, 18.84], [6.616, 8.153, 19.266], [5.104, 6.389, 21.701], [3.991, 4.64, 21.994], [2.578, 9.896, 21.508], [3.756, 4.688, 19.804], [6.716, 9.801, 12.364], [3.693, 5.654, 12.891], [8.47, 2.599, 17.823], [3.417, 2.982, 12.383], [7.99, 2.129, 15.611], [2.96, 6.518, 15.009], [9.962, 4.45, 17.728], [1.02, 2.338, 14.248], [9.304, 6.679, 17.897], [3.697, 9.865, 17.617], [2.479, 8.969, 14.506], [10.25, 1.708, 16.085], [0.808, 7.364, 14.588], [9.59, 5.539, 12.028], [5.786, 4.606, 13.246], [6.585, 6.293, 15.154], [4.625, 2.592, 14.575], [1.248, 7.959, 16.726]]}, "notes_on_the_results": {"known_limit": "Where our DFT code holds a lanthanide's 4f shell in the core, it uses pslibrary's PAW files with an added f projector. That projector was set by agreement with VASP, so a repeat in VASP isn't wholly independent. "}, "run_times": ["melt and quench of 2 cells with the learned potential PET-MAD, 64 runs (162 atoms): 2,072 to 5,404 s each on 4 vCPUs (AMD EPYC, Intel Xeon).", "r²SCAN relaxation in our DFT code, 126 runs (162 atoms): 146 to 1,388 s each on 16 vCPUs (AMD EPYC, Intel Xeon).", "HSE06 single point in our DFT code, 4 runs (162 atoms): 453 to 1,267 s each on 16 vCPUs (AMD EPYC, Intel Xeon)."]}